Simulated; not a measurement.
{"formula": "(ClF2)(AsF6)", "space_group": "C2/c", "property": "band gap under pressure", "method": {"name": "r²SCAN+rVV10, from cells of slightly less and more volume with the shape and atoms relaxed, at 0 K", "program": "dft", "known_error": "In our tests of r²SCAN on nine mostly stiff crystals without moments, the gap's dE/d ln V was on average 1.0 eV from the measured one and its dE/dP 7 meV per GPa, though a soft crystal's error per GPa can be many times that."}, "notes": ["Its molecules, chains or layers are only weakly bound to one another, so the modulus, and any slope per GPa, is rough.", "The remaining notes are on the crystal's structure and ground state.", "In a crystal of molecules, the gap in r²SCAN+rVV10 was typically 35 to 45% narrower than by G₀W₀ in our tests."], "caution": "Some of these results are doubtful; see the notes after them.", "structure": {"cell": {"a": 8.063, "b": 7.701, "c": 9.719, "beta": 113.72}, "sites": [["As", "4a", 0, 0, 0], ["Cl", "4e", 0, 0.3474, 0.25], ["F", "8f", 0.0783, 0.1616, 0.6325], ["F", "8f", 0.071, 0.4858, 0.1658], ["F", "8f", 0.1178, 0.1573, 0.1398], ["F", "8f", 0.19, 0.025, 0.4618]], "relaxed_in": "r²SCAN+rVV10", "starting_structure": "a calculated one from the Materials Project"}, "values": {"gap_slope_with_pressure_meV_per_GPa": -51.9, "gap_slope_with_log_volume_eV": 0.75, "least_direct_gap_slope_with_log_volume_eV": 0.85, "hydrostatic_bulk_modulus_GPa": 14.4}, "ground_state": {"method": "r²SCAN+rVV10", "program": "dft", "energy_above_hull_meV_per_atom": 0, "band_gap_eV": 4.07, "magnetic_order": "none"}, "notes_on_the_results": {"notes": ["With 2% less and more volume (steps of 0.02 in ln V), and the shape and atoms relaxed, the pressure changes by +0.31 and −0.27 GPa, which is a bulk modulus of 14.4 GPa. Each 1% of volume changes a by 0.33%, b by 0.35% and c by 0.37%, and the angles too.", "The r²SCAN+rVV10 gap changes by −16 meV when squeezed and by +14 meV when stretched, so dE/d ln V is 0.75 eV and dE/dP is −51.9 meV per GPa.", "The least direct gap changes by −18 meV when squeezed and by +16 meV when stretched, so its dE/d ln V is 0.85 eV and its dE/dP is −58.8 meV per GPa.", "A slope of under 1 eV in the volume is within the method's error, so even its sign is unsure."]}, "run_times": {"this_property": ["r²SCAN+rVV10 relaxation in a fixed cell, 9 runs (20 atoms, 144 k-points): from 6 s (2 steps) to 42 s (4 steps) on 16 vCPUs, summing to 3.5 min.", "r²SCAN+rVV10 single point with band energies, 3 runs (20 atoms, 36 k-points): from 11 s (bands at 55 k-points) to 15 s (bands at 62 k-points) on 16 vCPUs (Intel Xeon), summing to 40 s.", "Together these used 67 vCPU-minutes."]}}